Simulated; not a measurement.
{"formula": "La2CuSbS6", "space_group": "P2_1/c", "property": "Mössbauer parameters", "of": {"nucleus": "121Sb"}, "method": {"name": "r²SCAN", "program": "dft", "known_error": "In our tests its isomer shifts missed 16 measured ones by 0.5 mm/s on average, and its quadrupole couplings missed 83 measured ones of various elements, three of them Sb's, by 10% in the median."}, "notes": ["The parameters are for atoms at rest. Velocities are for the γ ray of 37.13 keV. The coupling is eQVzz, for the ground level's tabulated quadrupole moment Q of −543 mb (Stone, IAEA, INDC(NDS)-0833, 2021).", "The isomer shift is against InSb, from the density at the nucleus by a straight line that is fitted to the measured shifts of 16 sites. In our tests that line put InSb itself at +0.47 mm/s, and not at zero. How well it ranks similar crystals hasn't been tested.", "Spin–orbit coupling is left out, which can move the gradients at and beside Sb. In our tests it moved some heavy elements' by next to nothing, and Bi's in Bi₂Se₃ by over half.", "The remaining notes are on the crystal's structure and ground state.", "r²SCAN puts Cu's and Ag's filled d levels too high, so such a compound's gap is typically 0.6 to 1.1 eV too narrow, and can close."], "values": {"sites": {"Sb": {"isomer_shift_mm_per_s": 0.07, "quadrupole_coupling_mm_per_s": -2.83, "Vzz_1e21_V_per_m2": 6.46, "asymmetry": 0.2, "Vzz_axis": "towards a neighbouring S"}}}, "structure": {"cell": {"a": 6.542, "b": 7.243, "c": 11.32, "beta": 124.36}, "sites": [["La", "4e", 0.2125, 0.1018, 0.7492], ["Cu", "2a", 0, 0, 0], ["Sb", "2d", 0.5, 0, 0.5], ["S", "4e", 0.1289, 0.1841, 0.4486], ["S", "4e", 0.266, 0.6886, 0.4513], ["S", "4e", 0.3517, 0.0208, 0.241]], "relaxed_in": "r²SCAN", "starting_structure": "a calculated one from the Alexandria database"}, "ground_state": {"method": "r²SCAN", "program": "dft", "energy_above_hull_meV_per_atom": 74, "magnetic_order": "none"}, "notes_on_the_results": {"notes": ["By Löwdin's projections, Sb's valence shell holds 1.49 s and 2.42 p electrons, of which the p orbital along the axis of Vzz holds 0.80 electrons, and the two across it 0.81 each on average. These counts move charge from anions to cations, so they compare only between sites with like neighbours, and to about 0.03 electron. In our tests an imbalance of under 0.2 electron followed the gradient poorly. In a few test crystals an s electron was worth about −19 mm/s of shift, and a p electron +1."]}, "run_times": {"this_property": ["r²SCAN single point with electric field gradients, 2 runs (20 atoms): 22 s (200 k-points) and 42 s (420 k-points) on 16 vCPUs (AMD EPYC).", "r²SCAN single point (20 atoms, 200 k-points): 30 s on 16 vCPUs (AMD EPYC).", "Together these used 25 vCPU-minutes."]}}